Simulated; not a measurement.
{"formula": "SrMn2As2", "space_group": "P-3m1", "property": "sound speeds, the Debye temperature, and rough estimates of the thermal conductivity", "method": {"name": "Christoffel's equation for sound, starting from the crystal as relaxed in rev-vdW-DF2", "program": "VASP 6.6.1", "run_in": "rev-vdW-DF2", "by_quantity": ["Debye temperature, longitudinal speed of sound, transverse speed of sound: rev-vdW-DF2, from the elastic constants"], "in_general": "The elastic constants, from strained cells in the ground state's own method, give the speeds and the Debye temperature. Cahill's model gives the conductivity of a glass, and Slack's formula a rough one for the crystal, with no scattering calculated and the anharmonicity guessed from Poisson's ratio. In our test on 51 measured crystals, with r²SCAN's elastic constants, Slack's was typically off by a factor of 2.6, either way. The ground state's own program gives the stresses. Our own scripts fit the elastic constants to them, and apply the published formulas."}, "values": {"longitudinal_sound_speed_of_a_polycrystal_in_km/s": 4.3, "shear_sound_speed_of_a_polycrystal_in_km/s": 2.54, "Debye_mean_of_the_sound_speeds_in_km/s": 2.79, "highest_sound_speed_in_any_direction_in_km/s": 4.7, "lowest_sound_speed_in_any_direction_in_km/s": 2.11, "acoustic_impedance_of_a_polycrystal_in_MRayl": 22.7, "Debye_temperature_from_the_elastic_constants_in_K": 297, "least_lattice_thermal_conductivity_at_300_K_by_Cahill's_model_in_W/(m_K)": 0.63, "lattice_thermal_conductivity_at_300_K_by_Slack's_formula_in_W/(m_K)": null}, "structure": {"cell": {"a": 4.185, "c": 7.216}, "sites": [["Sr", "1a", 0, 0, 0], ["Mn", "2d", "1/3", "2/3", 0.3892], ["As", "2d", "1/3", "2/3", 0.7246]], "relaxed_in": "rev-vdW-DF2", "starting_structure": "a calculated one from the Materials Project"}, "notes_on_the_results": {"notes": ["Sound, from the elastic constants by VASP's rev-vdW-DF2: in a polycrystal 4.30 km/s lengthwise and 2.54 in shear, from a bulk modulus of 52.0 GPa, a shear modulus of 34.1 GPa and a density of 5.27 g/cm³. Its acoustic impedance is 22.7 MRayl.", "The three waves' speeds in km/s are 4.17, 3.01 and 2.11 along a; 4.58, 2.74 and 2.74 along c. Over all directions they range from 2.11 to 4.70.", "Debye temperature: 297 K, from a mean speed of 2.79 km/s, which is over the single crystal's directions and weights the slowest waves most.", "Cahill's model gives 0.63 W/(m K) at 300 K for the conductivity that its lattice would have as a glass, which is roughly the least that it could have.", "In rev-vdW-DF2 it is a metal, whose electrons carry and scatter heat, so Slack's estimate is left out."]}, "run_times": {"this_calculation": ["The learned potential PET-OMat, finite-difference Hessian to precondition DFT's relaxation, 5 runs (5 atoms): 8 to 10 s each on 4 vCPUs, summing to 46 s.", "VASP, rev-vdW-DF2 relaxation in a fixed cell for the elastic constants, 5 runs (5 atoms, 2,560 k-points, spin-polarised): from 19 min (3 steps) to 2.5 h (7 steps) on 16 vCPUs, summing to 7.7 h.", "Together these used 123 vCPU-hours."]}}